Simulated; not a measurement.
{"formula": "SiCH2Cl3", "space_group": "P2_1/c", "property": "electric field gradients and quadrupole couplings", "method": {"name": "r²SCAN+rVV10", "program": "dft", "known_error": "In our tests on 74 crystals, 83 quadrupole couplings of various elements lay typically 10% from the measured ones, and within 25% four times in five, though small ones can be far off."}, "notes": ["The gradients are for atoms at rest. Vzz is the tensor's principal value of largest size. A coupling is the size of eQVzz/h, for the isotope's tabulated quadrupole moment Q (Stone, IAEA, INDC(NDS)-0833, 2021). A site's number counts its element's sites in the structure's order.", "Our tests had no ²H. Where water or a CH₃, NH₃ or NH₄ group turns, a measured coupling is an average, and can be far smaller.", "The remaining notes are on the crystal's structure and ground state.", "In a crystal of molecules, the gap in r²SCAN+rVV10 was typically 35 to 45% narrower than by G₀W₀ in our tests."], "values": {"sites": {"Si": {"Vzz_1e21_V_per_m2": -5.59, "asymmetry": 0.02}, "C": {"Vzz_1e21_V_per_m2": 1.07, "asymmetry": 0.4}, "H1": {"Vzz_1e21_V_per_m2": 2.72, "asymmetry": 0.04, "isotope": "2H", "quadrupole_coupling_size_MHz": 0.188, "highest_NQR_line_MHz": 0.143}, "H2": {"Vzz_1e21_V_per_m2": 2.7, "asymmetry": 0.04, "isotope": "2H", "quadrupole_coupling_size_MHz": 0.187, "highest_NQR_line_MHz": 0.142}, "Cl1": {"Vzz_1e21_V_per_m2": 19.3, "asymmetry": 0.07, "Vzz_axis": "towards a neighbouring Si", "isotope": "35Cl", "quadrupole_coupling_size_MHz": 38.1, "highest_NQR_line_MHz": 19.1}, "Cl2": {"Vzz_1e21_V_per_m2": 19.2, "asymmetry": 0.03, "Vzz_axis": "towards a neighbouring Si", "isotope": "35Cl", "quadrupole_coupling_size_MHz": 37.9, "highest_NQR_line_MHz": 18.9}, "Cl3": {"Vzz_1e21_V_per_m2": 19.1, "asymmetry": 0.03, "Vzz_axis": "towards a neighbouring Si", "isotope": "35Cl", "quadrupole_coupling_size_MHz": 37.8, "highest_NQR_line_MHz": 18.9}}}, "structure": {"cell": {"a": 6.087, "b": 9.312, "c": 11.007, "beta": 122.64}, "sites": [["Si", "4e", 0.1979, 0.1592, 0.3415], ["C", "4e", 0.3637, 0.0199, 0.4831], ["H", "4e", 0.2355, 0.5743, 0.9468], ["H", "4e", 0.3736, 0.0603, 0.5795], ["Cl", "4e", 0.1646, 0.6989, 0.1981], ["Cl", "4e", 0.1603, 0.0967, 0.1538], ["Cl", "4e", 0.4033, 0.1534, 0.9019]], "relaxed_in": "r²SCAN+rVV10", "starting_structure": "a measured one from the Crystallography Open Database"}, "ground_state": {"method": "r²SCAN+rVV10", "program": "dft", "energy_above_hull_meV_per_atom": 8, "magnetic_order": "none"}, "notes_on_the_results": {"notes": ["By Löwdin's projections, Cl1's p orbital along the axis of Vzz holds 1.56 electrons, and the two across it 1.91 each on average; Cl2's p orbital along the axis of Vzz holds 1.56 electrons, and the two across it 1.91 each on average; Cl3's p orbital along the axis of Vzz holds 1.56 electrons, and the two across it 1.91 each on average. These counts move charge from anions to cations, so they compare only between sites with like neighbours, and to about 0.03 electron. In our tests such counts followed large changes of a gradient, but not always those of about 10%."]}, "run_times": {"this_property": ["r²SCAN+rVV10 single point with electric field gradients (28 atoms, 72 k-points): 11 s on 16 vCPUs (AMD EPYC).", "r²SCAN+rVV10 single point (28 atoms, 72 k-points): 23 s on 16 vCPUs (Intel Xeon).", "Together these used 9.1 vCPU-minutes."]}}